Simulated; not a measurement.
{"property": "capture of carriers at a defect's level", "host": "bulk 2H-WS₂", "formula": "WS2", "space_group": "P6_3/mmc", "defect": "an interstitial H", "symbol": "H_i", "level": "(+1/0)", "series": ["Capture at the levels of H_i in bulk 2H-WS₂", "Capture at the (+1/0) level of H_i in bulk 2H-WS₂, alone and with a neighbouring defect", "Capture at the (+1/0) level of interstitials in bulk 2H-WS₂", "Capture at the (+1/0) level of interstitial H, in several hosts"], "method": "Every value is calculated by DFT, and not measured, in our plane-wave PAW DFT code. Each is under its method's name: the screened hybrid HSE06; DD-r²SCAN, which is r²SCAN with a share of 1/ε∞ = 0.092 of unscreened exact exchange; the middle-range hybrid HISS; or plain r²SCAN, whose gap is too narrow. The cell has 120 sites, on the measured lattice (Schutte et al., Journal of Solid State Chemistry, 1987, doi:10.1016/0022-4596(87)90057-0), with one mean-value k-point and smooth cutoffs centred on 480 eV (HSE06 and HISS) and 510 eV (DD-r²SCAN and r²SCAN). Each charge's start came from a search of many sites, shapes and spins in r²SCAN and HSE06, on an earlier build. HSE06 relaxed those starts. To find two states that a downhill path joins, one charge's structure is then given the other charge and relaxed. Each method relaxed both states at those spins, and followed each along the line through the minima, with closed shells kept unpolarised. Lower electronic states were searched for at both minima's structures, and not at the other points. The points take a looser SCF tolerance than the default, which moved a test's energy by under 0.2 meV. Where the carrier leaves its orbital on the defect, the difference of the two curves is extended as a straight line. Levels have Kumagai and Oba's correction (Phys. Rev. B 89, 195205), and count from that method's own band edges. Cross-sections follow Alkauskas, Yan and Van de Walle (Phys. Rev. B 90, 075202), on each method's anharmonic curves. All take HSE06's electron–phonon coupling with the bands within 26 meV of the edge, uncorrected for the cell's charge, and a point charge's Sommerfeld factor at HSE06's harmonic mean mass. That analysis is by our own code. There is no spin–orbit coupling, dispersion term, vibrational entropy or narrowing of the gap by vibrations.", "lab_check": {"result": "This kind missed most of the marks that were set before it was compared with measurements. Only its levels passed. The figures are HSE06's, mostly for Si, Ge and GaN, and no gate oxide or silicon nitride was checked.", "levels": "Passed in HSE06 and DD-r²SCAN, and missed in the other two. 55 of 57 were found, and missed by 0.13 eV on average (10% of the gap), and by up to 0.67. DD-r²SCAN's missed by 0.13, HISS's by 0.18 and r²SCAN's by 0.28. Differences within a host missed by 0.14 eV, which is 90% of their mean size, though those over 0.2 eV had the right sign in 93% of pairs. The only three in oxides (Ga₂O₃ and ZnO) were all about 0.4 eV too shallow (34 to 71% of their depth). HSE06's gaps of GaN and AlN are 8% too narrow, and the other hybrids' 5 to 16% too wide. Oxides' gaps may be further off.", "relaxation_energies": "Missed. 20 were too large by 0.17 eV on average (53% of the measured mean), as an offset and not a factor, and the other hybrids' were larger still. In GaN about 0.07 eV of that comes from how the measured ones are defined. Changes within a host were good to 28%, and those over 0.1 eV had the right sign in 96% of pairs. Ten phonon energies were 37% too low, largely as they leave out the ions beyond the cell.", "light": "Missed. All 16 energies were too low, by 0.45 eV on average (17%; DD-r²SCAN's missed by 12% and HISS's by 11%) and by up to 1.3 in ZnO, though changes over 0.2 eV within a host all had the right sign. Ten widths in GaN were within 11% on average, but their order was unreliable.", "cross_sections": "Missed badly. 30 of 44 got a value. The 16 that release under three times their relaxation energy were off by a median factor of 10, and by up to 10⁵. The other 14 were off by a median factor of about 6,000, and by up to 10¹⁰ or more, nearly all too low, as were all 7 at attractive centres.", "barriers": "Missed. The cross-sections' own had a value for only 11, which missed by 0.02 eV on average, or as much as their size. Of the 16 classical barriers on the curves, 8 were under 0.1 eV, and the rest were 0.12 to 2.3 eV. So a high barrier or a small cross-section here doesn't show that the real capture is slow."}, "known_error": "A random sample, of 69 levels of 25 defects, was repeated in HSE06 in a cell about twice as large, at one k-point. In gaps over 2 eV the levels moved by 0.3% of the gap on average, the relaxation energies by 1.5% of their mean and the barriers by 5% of theirs. In narrower gaps those were 1.3%, 7% and 27%, the last mostly in a few cases. Cross-sections typically moved under twofold, but at worst by over 10⁵ (in Ge). By the later, fuller set of those repeats, about one in nine distances between the minima, and one in seven Huang–Rhys factors, moved by 10% or more. Searching 26 crossings in all coordinates changed their barriers by about 20% of their mean, and lowered 5 by over 0.1 eV. In a small cell, VASP's HSE06 repeated 172 sums of the two relaxation energies to 0.3% of their mean in the wider gaps, and to 0.5% in the narrower. In one more it ended in another electronic state, and was 55% higher. A barrier that rests on an extended curve is rough. Searching 61 defects again, with three times the random moves, found a lower state at 7 of their 183 stable charges (4%).", "definitions": "Q is the mass-weighted distance along the straight line from the higher charge's minimum (x = 0) to the lower's (x = 1). A charge's relaxation energy is its energy at the other's structure above its own minimum. Its phonon energy is from the cell's curvature along Q about that minimum, and its Huang–Rhys factor counts the phonons in its relaxation. A barrier on the curves is the least classical energy at which the two states meet, with the carrier at its band's edge. Tunnelling or a crossing off the line can make a real activation energy far lower, and a repulsive centre's field adds to it. Marcus's is (released − λ)²/4λ, for the mean relaxation energy λ, where the two are within twofold. A capture is inverted if it releases more than the final charge's relaxation energy. Light's energies are vertical ones, between the level and that band's edge. They're given where they lie in the gap and both charges keep the carrier on the defect, and don't show that it glows. A width is at half height, for a Gaussian. It takes one vibration along the line for all those in the cell, and so is narrower than they would give wherever soft and stiff ones both take part. A cross-section is for direct capture by many phonons alone, into one final structure, and is the coefficient over √(3kT/m), with the density-of-states mass. It leaves out capture through excited or hydrogen-like states, other vibrations, Auger capture and light, so a real one can be far larger. The carrier is taken to be in its band, though many oxides trap holes by themselves. A host's atom between the sites, with an empty site beside it, has sometimes just swung aside by about 1 Å, with its bonds whole. A small v is a vacancy.", "notes_with_values_in_HSE06_unless_they_name_another_method": ["Some of these results are doubtful; see the notes after them."], "band_gap_eV": {"HSE06": 1.51, "DD-r²SCAN": 1.51, "HISS": 1.65, "r²SCAN": 1.09}, "level_above_valence_band_eV": {"HSE06": 0.95, "DD-r²SCAN": 0.91, "HISS": 1.02, "r²SCAN": 0.69}, "distance_between_the_minima_u½Å": {"HSE06": 2.36, "DD-r²SCAN": 2.3, "HISS": 2.53, "r²SCAN": 2.23}, "longest_move_of_an_atom_Å": {"HSE06": 1.15, "DD-r²SCAN": 1.14, "HISS": 1.14, "r²SCAN": 1.14}, "states": [{"charge": 1, "net_spin_μB": 0, "structure_in_HSE06": "One H lies between the sites, with 1 S at 1.36 Å.", "relaxation_energy_eV": {"HSE06": 0.7, "DD-r²SCAN": 0.64, "HISS": 0.79, "r²SCAN": 0.58}, "phonon_energy_meV": {"HSE06": 61, "DD-r²SCAN": 61, "HISS": 62, "r²SCAN": 59}, "Huang_Rhys_factor": {"HSE06": 11.0, "DD-r²SCAN": 10.0, "HISS": 13.0, "r²SCAN": 9.8}}, {"charge": 0, "net_spin_μB": 1, "structure_in_HSE06": "One H lies between the sites, with 1 S at 1.41 Å.", "relaxation_is_a_rough_one_from_an_extended_curve_in": "HSE06, DD-r²SCAN, HISS and r²SCAN", "relaxation_energy_eV": {"HSE06": 0.72, "DD-r²SCAN": 0.67, "HISS": 0.73, "r²SCAN": 0.52}, "phonon_energy_meV": {"HSE06": 60, "DD-r²SCAN": 61, "HISS": 60, "r²SCAN": 59}, "Huang_Rhys_factor": {"HSE06": 12.0, "DD-r²SCAN": 11.0, "HISS": 12.0, "r²SCAN": 8.8}}], "electron_capture": {"reaction": "H_i(+1) + e⁻ → H_i(0)", "centre": "attractive", "energy_released_eV": {"HSE06": 0.56, "DD-r²SCAN": 0.6, "HISS": 0.63, "r²SCAN": 0.4}, "barrier_rests_on_an_extended_curve_in": "HSE06, DD-r²SCAN, HISS and r²SCAN", "barrier_on_the_curves_eV": {"HSE06": 0.04, "DD-r²SCAN": 0.01, "HISS": 0.02, "r²SCAN": 0.04}, "Marcus's_barrier_eV": {"HSE06": 0.01, "DD-r²SCAN": 0.0, "HISS": 0.01, "r²SCAN": 0.01}, "absorbed_light_that_frees_the_carrier_eV": {"HSE06": 1.26, "DD-r²SCAN": 1.24, "HISS": 1.42, "r²SCAN": 0.98}, "doubts_on_the_cross_section": "A value over 8.8e-14 cm² passes what s-wave scattering allows at 300 K, so it only shows that the capture is very fast.", "direct_multiphonon_cross_section_at_300_K_cm²": {"HSE06": 1.1e-13, "DD-r²SCAN": 2.8e-13, "HISS": 2.7e-13, "r²SCAN": 1.1e-13}, "its_range_among_the_hybrids_in_decades": 0.4, "in_HSE06": {"coupling_eV_per_u½Å": 0.036, "coupling_taken_at": "H_i(0)", "Sommerfeld_factor_at_300_K": 10.0, "coefficient_at_300_K_cm³_per_s": 1.8e-06, "cross_section_cm²": {"150 K": 2.1e-13, "450 K": 7.6e-14}, "its_activation_energy_near_300_K_eV": -0.02}}, "hole_capture": {"reaction": "H_i(0) + h⁺ → H_i(+1)", "centre": "neutral", "energy_released_eV": {"HSE06": 0.95, "DD-r²SCAN": 0.91, "HISS": 1.02, "r²SCAN": 0.69}, "barrier_on_the_curves_eV": {"HSE06": 0.2, "DD-r²SCAN": 0.22, "HISS": 0.17, "r²SCAN": 0.03}, "Marcus's_barrier_eV": {"HSE06": 0.02, "DD-r²SCAN": 0.02, "HISS": 0.02, "r²SCAN": 0.01}, "emitted_light_eV": {"HSE06": 0.26, "DD-r²SCAN": 0.27, "HISS": 0.23, "r²SCAN": 0.11}, "doubts_on_the_cross_section": "In r²SCAN the curves cross close to the minimum at which the coupling was taken, where a coupling that is linear in the move vanishes, so the cross-section may be off tenfold or more, mostly by being too small.", "direct_multiphonon_cross_section_at_300_K_cm²": {"HSE06": 1.2e-15, "DD-r²SCAN": 1.1e-15, "HISS": 1.6e-15, "r²SCAN": 2.1e-15}, "its_range_among_the_hybrids_in_decades": 0.2, "in_HSE06": {"coupling_eV_per_u½Å": 0.13, "coupling_taken_at": "H_i(0)", "Sommerfeld_factor_at_300_K": 1.0, "coefficient_at_300_K_cm³_per_s": 1.8e-08, "cross_section_cm²": {"150 K": 1.3e-15, "450 K": 1.4e-15}, "its_activation_energy_near_300_K_eV": 0.0}}, "agreement_between_methods": {"the_level_lies": {"in the gap's upper half": "HSE06, DD-r²SCAN, HISS and r²SCAN"}, "the_lower_barrier_on_the_curves_is": {"the electron's": "HSE06, DD-r²SCAN and HISS", "neither, within 0.05 eV or both too high": "r²SCAN"}, "the_electron's_capture_is": {"not inverted": "HSE06, DD-r²SCAN, HISS and r²SCAN"}, "the_hole's_capture_is": {"inverted": "HSE06, DD-r²SCAN, HISS and r²SCAN"}, "range_of_λ_among_the_hybrids_as_percent_of_its_mean": 14}, "atoms_in_HSE06": {"orbital_that_takes_the_carrier": "By Löwdin's projections at x = 0.5 and one k-point, which can make like atoms differ, it has 31% on W1 (mostly d), 11% on S1 (mostly p) and 7% on H1 (mostly s), and 9% on the half of the atoms that is furthest from the defect.", "bonds_and_near_distances_that_change_most_Å_from_+1_to_0": ["W1–S1 2.364 → 2.618", "S1–H1 1.360 → 1.410", "S1–W3 2.365 → 2.415", "W2–S1 2.364 → 2.414", "W1–S5 2.407 → 2.375", "W2–S6 2.386 → 2.401"], "columns": "atom | place at x = 0, in Å from the defect's middle | move to x = 1, in Å | moments at x = 0 and 1, in μB | Bader charges likewise", "nearest_atoms": ["H1 | 0.00 0.00 0.00 | 0.98 -0.57 0.17 | 0.00 0.10 | 0.15 0.04", "S1 | 0.00 0.00 1.36 | 0.09 -0.06 -0.21 | 0.00 0.14 | -0.55 -0.53", "S2 | -1.57 0.91 -1.81 | 0.01 0.00 0.00 | 0.00 0.01 | -0.77 -0.73", "S3 | 0.01 -1.82 -1.81 | 0.00 0.00 -0.01 | 0.00 0.01 | -0.77 -0.75", "S4 | 1.59 0.91 -1.81 | 0.00 0.00 -0.01 | 0.00 0.01 | -0.77 -0.75", "W1 | -1.62 0.93 2.81 | 0.01 -0.01 0.07 | 0.00 0.47 | 1.45 1.38", "W2 | 0.00 -1.87 2.81 | 0.01 0.05 -0.02 | 0.00 0.02 | 1.45 1.43", "W3 | 1.62 0.93 2.81 | -0.04 -0.03 -0.02 | 0.00 0.02 | 1.45 1.43", "S5 | 0.01 0.00 4.32 | 0.01 0.00 0.02 | 0.00 0.01 | -0.71 -0.75", "S6 | -1.58 -2.74 4.37 | 0.01 0.01 -0.01 | 0.00 0.01 | -0.71 -0.73"]}, "curves_in_HSE06": {"columns": "x | Q in u½Å | the cell's energy in eV above its own minimum, of H_i(+1) | of H_i(0). Brackets mark a point that the curve leaves out, as one charge's electrons are changing their state there or before it, and a dash one that wasn't obtained.", "points": ["-0.97 | -2.30 | 1.823 | –", "-0.71 | -1.68 | 1.220 | –", "-0.45 | -1.06 | 0.574 | (0.717)", "-0.24 | -0.57 | 0.173 | (0.473)", "0.00 | 0.00 | 0.000 | (0.379)", "0.10 | 0.24 | 0.025 | (0.408)", "0.20 | 0.47 | 0.089 | (0.454)", "0.30 | 0.71 | 0.174 | (0.480)", "0.40 | 0.94 | 0.262 | 0.459", "0.50 | 1.18 | 0.340 | 0.393", "0.60 | 1.42 | 0.404 | 0.298", "0.70 | 1.65 | 0.460 | 0.191", "0.80 | 1.89 | 0.519 | 0.093", "0.90 | 2.13 | 0.594 | 0.025", "1.00 | 2.36 | 0.696 | 0.000", "1.24 | 2.93 | 1.071 | 0.146", "1.49 | 3.53 | 1.584 | 0.538", "1.75 | 4.14 | 2.057 | 1.003", "2.02 | 4.76 | (2.371) | 1.426"]}, "host_crystal": {"primitive_cell_Å": ["3.1530 0.0000 0.0000", "-1.5765 2.7306 0.0000", "0.0000 0.0000 12.3230"], "supercell_matrix": [[0, -4, 0], [1, 0, 1], [-5, -3, 0]], "nearest_image_Å": 12.6, "means_over_directions_in_r²SCAN": {"optical_permittivity": 10.84, "static_permittivity": 10.9}, "masses_of_one_band_and_valley_in_HSE06": {"electron": {"density_of_states": 0.49, "harmonic_mean": 0.48}, "hole": {"density_of_states": 0.6, "harmonic_mean": 0.59}}}, "notes_on_the_results": {"notes_with_values_in_HSE06_unless_they_name_another_method": ["This H_i(+1) lies 0.05 eV above the lowest that was found at that charge. The level between the two charges' lowest states is at 1.00 eV from the valence band's edge.", "In HSE06, DD-r²SCAN, HISS and r²SCAN an atom moves by over 0.6 Å, so one straight vibration describes the change only roughly."]}, "run_times": ["HSE06 relaxation and search for lower electronic states in our DFT code, 3 runs (121 atoms): 26 to 28 s each on one H100.", "HSE06 in our DFT code: both charges' relaxations, the points of both curves, and the searches for lower electronic states (121 atoms): 218 s on one H100.", "HSE06 relaxation of the perfect supercell, and band edges in the primitive cell, in our DFT code (120 atoms): 12 s on one H100.", "HSE06 electron–phonon couplings with the band edges in our DFT code (121 atoms): 141 s on one H100.", "DD-r²SCAN in our DFT code: both charges' relaxations, the points of both curves, and the searches for lower electronic states (121 atoms): 256 s on one H100.", "DD-r²SCAN relaxation of the perfect supercell, and band edges in the primitive cell, in our DFT code (120 atoms): 15 s on one H100.", "HISS in our DFT code: both charges' relaxations, the points of both curves, and the searches for lower electronic states (121 atoms): 282 s on one H100.", "HISS relaxation of the perfect supercell, and band edges in the primitive cell, in our DFT code (120 atoms): 25 s on one H100.", "r²SCAN in our DFT code: both charges' relaxations, the points of both curves, and the searches for lower electronic states (121 atoms): 1,088 s on 32 vCPUs (AMD EPYC 9755).", "r²SCAN relaxation of the perfect supercell, and band edges in the primitive cell, in our DFT code (120 atoms): 20 s on 32 vCPUs (AMD EPYC 9755)."]}